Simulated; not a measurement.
{"formula": "MgZnS2", "space_group": "P-4m2", "property": "point defect", "of": {"defect": "Al on Zn's site"}, "method": {"name": "r²SCAN supercell at one k-point, searched from several starting structures in PBEsol, corrected for its size, and set against HSE06's band edges", "program": "VASP 6.6.1, with our DFT code for the band edges and the permittivity, and pydefect 0.10.1 for the correction", "known_error": "Twenty donors' levels were 0.15 eV from measured ones on average, but the seven deeper than 0.1 eV were 0.4 off and the worst 1.4; formation energies were 0.5 eV off for Schottky and Frenkel pairs, nearly all in halides, and a like calculation of neutral oxygen vacancies was 0.8 eV off."}, "notes": ["Charges from +1 to −1 were calculated, in a supercell of 48 atoms whose images lie 10.3 Å apart. There, at one mean-value k-point, away from Γ, VASP relaxed eleven defect structures with PBEsol, and then, with r²SCAN, the best at each charge that the defect held. A relaxation stops, often at its first step in the second functional, once it is predicted to gain under 4 meV more in the first or 8 meV in the second, and that gain is counted. One that runs out of steps may have up to 50 meV left. The size correction (after Kumagai and Oba) uses a static permittivity of 7.2 to 7.5 by axis.", "The remaining notes are on the crystal's structure and ground state.", "The gap in r²SCAN is typically 20 to 30% too narrow, by our tests."], "caution": "Some of these results are doubtful; see the notes after them.", "values": {"host_band_gap_eV": 3.81, "stable_charges": [1, 0], "transition_levels": [{"charges": "+1/0", "above_valence_band_eV": 3.75, "below_conduction_band_eV": 0.06, "kind": "shallow donor"}], "formation_energy_with_fermi_level_at_valence_band_top_eV": {"+1": -2.42, "0": 1.32, "-1": 5.44}, "formation_energy_with_fermi_level_in_mid_gap_eV": -0.52, "growth_for_these_energies": {"favours_the_defect": "most", "chemical_potentials_from_elements_at_0_K_eV": {"Al": -0.28, "Zn": 0.0}, "in_equilibrium_with": ["the phases into which the crystal would decompose, in its place", "elemental Zn", "solid ZnS from the Materials Project", "solid ZnAl₂S₄ from the Materials Project"]}}, "structure": {"cell": {"a": 3.901, "c": 5.545}, "sites": [["Mg", "1a", 0, 0, 0], ["Zn", "1c", 0.5, 0.5, 0.5], ["S", "2g", 0, 0.5, 0.2626]], "relaxed_in": "r²SCAN", "starting_structure": "a calculated one from the Materials Project"}, "ground_state": {"method": "r²SCAN", "program": "our DFT code", "energy_above_hull_meV_per_atom": 31, "magnetic_order": "none"}, "notes_on_the_results": {"notes": ["Aligned by the mean electrostatic potential, HSE06's valence-band top lies 0.46 eV below r²SCAN's, and its conduction-band bottom 0.13 eV above r²SCAN's, whose gap is 3.22 eV with the supercell's settings. Unless it is said below, a deep level stays put while those edges move, so its depth changes by that edge's shift.", "The level (+1/0) is shallow: no deeper state of its electron was found by a search that began in PBEsol, and a hydrogen-like model with a calculated band mass of 0.24 free-electron masses binds it by roughly 0.06 eV. No negative state was found to be stable in the gap (though the crossing (+1/−1) lies only 0.12 eV inside the conduction band).", "At a charge of +1, it has 4 S at 2.27 Å, where Zn had 4 S at 2.35 Å.", "At a charge of −1 it or the atoms near it can rearrange, but the best such structure that was found misses being stable by 0.31 eV where it comes nearest: it has 3 S at 2.34 to 2.39 Å and 2 Mg at 2.83 Å, where Zn had 4 S at 2.35 Å (of which 1 S is now 3.37 Å away), and lies 1.1 Å off the site.", "These energies put the crystal 31 meV per atom above its competing phases of other formulas, so it is taken as level with them, which narrows the chemical potentials' range or fixes them.", "With the Fermi level less than 2.42 eV above the valence-band top its energy is below zero, so it would form until it had pushed the Fermi level back.", "Only the nearest neighbours are listed, so longer bonds may be left out. HSE06 often makes so wide a gap too narrow, by a few tenths of an eV or, in the widest, by over 2 eV, so levels may lie further from one edge or both than is given, and one just inside the true gap may be missed. The edges' error also passes into the formation energies of charged states, and of those with a shallow or localised carrier."]}, "run_times": {"this_property": ["Our DFT code, r²SCAN single point (4 atoms, 96 k-points): 4 s on 4 vCPUs (AMD EPYC).", "Our DFT code, HSE06 single point (4 atoms, 64 k-points): 4 s on 16 vCPUs (AMD EPYC).", "Our DFT code, r²SCAN single point with band energies (4 atoms, 216 k-points, bands at 4 k-points): 5 s on 4 vCPUs (Intel Xeon 6975P-C).", "Our DFT code, r²SCAN DFPT Γ-point phonons, permittivity and Born charges with their ground state (4 atoms, 96 k-points, further k-points of its own for the field's response): 24 s on 4 vCPUs (Intel Xeon 6975P-C).", "pydefect, finite-size charge corrections, 15 runs: 2 to 3 s each on 4 vCPUs, summing to 35 s.", "Its runs, timed or not, include those on the perfect crystal, and any on an element, but not those behind its hull of competing phases."]}}